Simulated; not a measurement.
{"formula": "Mg4Te3S", "space_group": "Pmn2_1", "property": "surface energy and band edges", "of": {"face": "(1 1 0)", "termination": "MgS, with MgTe at 0.51 Å beneath it as cut"}, "method": {"name": "r²SCAN+rVV10 on a slab, with HSE06 for the band edges that are marked so", "program": "dft", "known_error": "In our tests on ten faces, ionisation energies were on average 0.4 eV off in HSE06 and 0.8 in r²SCAN, and up to 1.1 and 1.7 too low (MgO), and seven faces' affinities 0.3 and 0.4 eV off on average, and up to 0.9 and 1.2; the surface energy is untested."}, "notes": ["The cut breaks 4.8 Mg–Te (2.77 to 2.78 Å) and 2.4 Mg–S (2.47 Å) bonds per nm², for the two new faces together.", "The slab is bare and stoichiometric. A learned potential (PET-OMat) chose its cut and starting positions, from which r²SCAN+rVV10 relaxed it, with its middle held. A reconstruction may have been missed.", "The remaining notes are on the crystal's structure and ground state.", "The gap in r²SCAN+rVV10 is typically 20 to 30% too narrow, by our tests.", "With spin–orbit coupling a gap in r²SCAN+rVV10 is usually too narrow, so it needn't be nearer the real one than the gap without."], "caution": "The crystal's structure or ground state is in some doubt; see the notes after the results.", "values": {"surface_energy_J_per_m2": 0.51, "ionisation_energy_eV": 6.0, "electron_affinity_eV": 2.93, "ionisation_energy_hse06_eV": 6.24, "electron_affinity_hse06_eV": 2.9, "gap_at_face_eV": 3.07, "tensile_surface_stress_averaged_over_directions_N_per_m": 0.0, "outer_atoms_move_out_from_slab_middle_A": {"S": -0.09, "Mg": -0.52}}, "structure": {"cell": {"a": 8.837, "b": 7.648, "c": 7.172}, "sites": [["Mg", "2a", 0, 0.1335, 0], ["Mg", "2a", 0, 0.8259, 0.4546], ["Mg", "4b", 0.2308, 0.6783, 0.0009], ["Te", "2a", 0, 0.1581, 0.6114], ["Te", "4b", 0.2481, 0.3301, 0.1127], ["S", "2a", 0, 0.8285, 0.1112]], "relaxed_in": "r²SCAN+rVV10", "starting_structure": "a calculated one from the Alexandria database", "slab": {"atoms": 48, "thickness_A": 17.3, "surface_cell": {"a": 7.17, "b": 11.69, "gamma": 90.0}}}, "ground_state": {"method": "r²SCAN+rVV10", "program": "dft", "energy_above_hull_meV_per_atom": 28, "magnetic_order": "none"}, "notes_on_the_results": {"notes": ["The values leave out spin–orbit coupling, which takes the crystal's gap from 3.07 to 2.89 eV, and can move both band edges.", "Another cut of this face gives 0.48 J/m².", "The remaining notes are on the crystal's structure and ground state.", "Learned potentials relaxed some other structures of this formula and put them higher, and DFT didn't calculate them, so one may still be lower."]}, "run_times": {"this_property": ["The learned potential PET-OMat, first guess at the structure, which DFT may not use (16 atoms): 13 s on 4 vCPUs (AMD EPYC).", "The learned potential PET-OMat, screening and relaxations of candidate slabs, 3 runs (at most 128 atoms): from 66 s (1 face) to 7.3 min (13 faces) on 16 vCPUs (AMD EPYC), summing to 9.8 min.", "r²SCAN+rVV10 relaxation in a fixed cell, 10 runs (cell with vacuum): from 33 s (32 atoms, 6 k-points, 4 steps) to 60 s (48 atoms, 6 k-points, 5 steps) on 16 vCPUs (AMD EPYC), summing to 7.3 min.", "r²SCAN+rVV10 single point, 13 runs (cell with vacuum): from 17 s (32 atoms, 4 k-points) to 43 s (48 atoms, 9 k-points) on 16 vCPUs (AMD EPYC), summing to 6.0 min.", "r²SCAN+rVV10 single point, 6 runs: from 19 s (16 atoms, 3×3×3 k-mesh) to 46 s (32 atoms, 4 k-points, cell with vacuum) on 4 vCPUs (AMD EPYC), summing to 3.0 min.", "r²SCAN+rVV10 single point with band energies, 5 runs (48 atoms, cell with vacuum): from 65 s to 99 s (both of those: 6 k-points, bands at 14 k-points) on 16 vCPUs (AMD EPYC), summing to 6.7 min.", "r²SCAN+rVV10 single point with band energies (16 atoms, 3×3×3 k-mesh, bands at 1 k-point): 20 s on 4 vCPUs (AMD EPYC).", "HSE06 single point with band energies (16 atoms, 3×3×3 k-mesh, bands at 3 k-points): 40 s on 16 vCPUs (AMD EPYC).", "HSE06 single point, 5 runs (32 atoms, 4 k-points, cell with vacuum): 13 to 22 min each on 16 vCPUs (AMD EPYC), summing to 85 min.", "Together these used 31 vCPU-hours.", "These runs were for 5 cuts of its faces together."]}}